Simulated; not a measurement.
{"formula": "C6H10N18O4", "space_group": "P2_1/c", "property": "spin–orbit splittings at the band edges", "method": {"name": "r²SCAN with spin–orbit coupling", "program": "dft", "known_error": "In our tests on 11 semiconductors with no atom heavier than tellurium, r²SCAN's split-off energies were typically 5% under the measured ones (in Carrier and Wei, arXiv:cond-mat/0403409), while its gaps are usually too narrow, and its spin splittings have had only one test against measurement (Sakano et al., arXiv:1205.3005)."}, "notes": ["The bands, and so the gap, were made self-consistent with spin–orbit coupling, with no atom moved.", "The crystal has an inversion, which with time reversal keeps every level twofold, so no band's spins are split.", "Coordinates of k are in the reciprocal axes of the conventional cell.", "The remaining notes are on the crystal's structure and ground state.", "In a crystal of molecules, the gap in r²SCAN+rVV10 was typically 35 to 45% narrower than by G₀W₀ in our tests."], "structure": {"cell": {"a": 9.217, "b": 5.453, "c": 14.808, "beta": 100.77}, "sites": [["C", "4e", 0.0231, 0.0932, 0.4736], ["C", "4e", 0.0779, 0.5858, 0.1107], ["C", "4e", 0.2356, 0.1103, 0.009], ["H", "4e", 0.3166, 0.1025, 0.2174], ["H", "4e", 0.3132, 0.2201, 0.8082], ["H", "4e", 0.3926, 0.6165, 0.8575], ["H", "4e", 0.4722, 0.5931, 0.1154], ["H", "4e", 0.4775, 0.0988, 0.7082], ["O", "4e", 0.0235, 0.5614, 0.6773], ["O", "4e", 0.1986, 0.7085, 0.2519], ["N", "4e", 0.1008, 0.754, 0.1861], ["N", "4e", 0.145, 0.1973, 0.5269], ["N", "4e", 0.177, 0.0889, 0.6094], ["N", "4e", 0.2727, 0.0664, 0.9282], ["N", "4e", 0.2921, 0.5494, 0.5739], ["N", "4e", 0.3551, 0.6358, 0.4435], ["N", "4e", 0.3667, 0.7035, 0.5298], ["N", "4e", 0.3806, 0.1914, 0.271], ["N", "4e", 0.4591, 0.0058, 0.3301]], "relaxed_in": "r²SCAN+rVV10", "starting_structure": "a measured one from the Crystallography Open Database"}, "values": {"r²SCAN_gap_without_the_coupling_eV": 2.33, "r²SCAN_gap_with_the_coupling_eV": 2.33, "valence_top_at": "near k = (0.33, 0, −0.58)", "conduction_bottom_at": "near k = (0, 0.42, 0)", "valence_spin_splitting_meV": 0, "valence_spin_splitting_coefficient_α_eV_Å": 0, "conduction_spin_splitting_meV": 0, "conduction_spin_splitting_coefficient_α_eV_Å": 0}, "ground_state": {"method": "r²SCAN+rVV10", "program": "dft", "energy_above_hull_meV_per_atom": 483, "magnetic_order": "none"}, "notes_on_the_results": {"notes": ["Without the coupling, neither edge is a threefold level that lies clear of the other bands, so no split-off energy is given."]}, "run_times": {"this_property": ["r²SCAN single point, 2 runs (76 atoms): 7 s (18 k-points) and 19 s (60 k-points) on 16 vCPUs.", "r²SCAN single point with band energies, 2 runs (76 atoms, 18 k-points): 27 s (bands at 44 k-points) and 49 s (bands at 54 k-points) on 16 vCPUs (Intel Xeon).", "r²SCAN+SOC single point with band energies (76 atoms, 18 k-points, with a search for the band edges over many further k-points): 76 s on 16 vCPUs (Intel Xeon).", "Together these used 47 vCPU-minutes."]}}